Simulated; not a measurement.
{"material": "amorphous SiO₂/largely crystalline HfO₂ with an oxide layer of 75% Ba and 25% Rb", "family": "dipole layers between amorphous silica and largely crystalline hafnia", "design": {"dopant": "Ba", "codopant": "Rb", "share": 25}, "added_cations_1e14_per_cm2": {"Ba": 5.44, "Rb": 1.81}, "method": "Learned potentials made this structure. NEP89 quenched the two films, and PET-MAD relaxed them, and then, with every mass set to 25 u, melted the middle of the stack at 5000 K, held it at 3200 K for 4.5 ps, cooled it to 1400 K in 9 ps and then to 100 K, and relaxed it. r²SCAN at 500 eV (PAW, Γ point, dipole correction) then relaxed it for up to 12 steps, towards 0.12 eV/Å. Atoms tagged 0 stayed where the potentials put them, and those tagged 2 moved as one body. The undoped stacks' and crystalline oxides' values were calculated beforehand in the DFT code, with the same PAW files. A threshold shift is the vacuum step of a blank, which is the same stack with a layer of HfO₂, less this stack's.", "check_against_measurements": "This method missed its check: for six elements, differences between mean shifts were 0.32 V off, where 0.25 was allowed and predicting no change gives 0.44. That supports a large change's direction, and not its size. The other quantities are unchecked. No measured shift was compared for Ba. No measured shift was compared for Rb.", "limits": "There is no silicon channel, gate metal or fixed charge, and the layer was put at the interface by hand. The potentials have no explicit long-range electrostatics. PET-MAD's energies favour large dipoles more than r²SCAN's do, so it probably exaggerates differences between layers. The slab's free faces can set its gap. The melt's height is fixed by an assumed volume for each oxide, which the added thickness mostly repeats.", "note": "This is one small glass. Its step scatters from glass to glass by 0.6 to 1.2 V, depending on the layer, so only the mean of many is a prediction. A state's shares are as the DFT code divides it among the atoms, and another division would give other shares.", "zero_of_the_shifts": "The blank only adds HfO₂ to HfO₂, which should shift nothing, yet its vacuum step lies 0.26 ± 0.05 V from that of the stack with no layer, for an unknown cause. So the zero of these shifts is unsure by about that much, and those from the blank were mostly more negative than the measured ones.", "threshold_shift_of_all_cells_V": {"mean": -1.419, "standard_error": 0.091, "cells": 123, "mean_from_the_stack_with_no_layer": -1.155}, "r2SCAN": {"vacuum_step_hafnia_less_silica_eV": 0.203, "slab_gap_eV": 3.809, "highest_filled_state_shares": {"O": 0.93, "Si": 0.04, "Hf": 0.0, "Rb": 0.0, "Ba": 0.03}, "lowest_empty_state_shares": {"O": 0.62, "Si": 0.35, "Hf": 0.0, "Rb": 0.0, "Ba": 0.02}, "threshold_shift_V": -1.821, "largest_force_left_eV_per_angstrom": 0.786, "dopants": {"Ba": {"effective_coordination_number": 5.45, "oxygen_bond_angstrom": 2.697, "share_of_its_oxygens_on_Si": 0.77, "share_of_its_oxygens_on_Hf": 0.31}, "Rb": {"effective_coordination_number": 5.78, "oxygen_bond_angstrom": 2.963, "share_of_its_oxygens_on_Si": 0.54, "share_of_its_oxygens_on_Hf": 0.54}}, "Si_O_Si_bridges": 42, "oxygens_on_one_Si": 12, "O_O_bonds": 0}, "structure_from_the_learned_potentials": {"cell_angstrom": [10.5, 10.5, 30.0], "elements": "O O O O O O Si Si O Si Si O Si Si O O O Si O O O O O Si O Si O O O O O O Si O O Si Si Si O Si O O O O Si O O O Si O O Si Si Si O Si O O O Si O Si O O O Si O O O Si O O O Hf O Hf O O Hf O O O O O Hf Hf O O O O O O Hf O Hf O O O O Hf O O O O O O Hf Hf Hf Hf O O Hf O O O Hf Hf O O O Hf O O O Hf Hf Hf O Hf O O O Hf Hf O O Hf O O O O O Hf Rb O O Ba Ba O Ba O Ba Ba O O O Rb Ba", "tags": "010010110101110000001111100001100101110110010101000011100010001111111111211221122212122212112112111122211112121122222122212122222121121112112111111111111111111", "positions_angstrom": [[6.141, 8.973, 7.454], [2.239, 4.445, 10.767], [9.391, 1.949, 9.214], [10.166, 5.298, 6.408], [0.838, 7.804, 10.063], [6.963, 2.756, 8.566], [8.35, 3.205, 9.296], [0.464, 3.178, 13.834], [1.742, 6.793, 5.636], [4.233, 8.634, 10.661], [8.683, 5.002, 7.014], [3.035, 0.227, 14.937], [8.488, 3.444, 12.384], [2.171, 1.783, 17.842], [5.403, 3.307, 6.608], [3.148, 7.397, 7.813], [1.824, 9.548, 8.137], [3.17, 6.574, 6.408], [3.683, 3.306, 8.586], [4.172, 9.455, 9.203], [5.654, 9.11, 11.375], [7.43, 2.626, 13.218], [6.916, 5.873, 10.415], [3.5, 3.524, 10.246], [4.488, 7.054, 10.323], [0.199, 6.823, 6.158], [8.494, 9.266, 6.73], [4.538, 7.1, 5.68], [6.724, 8.22, 5.159], [3.587, 2.095, 10.937], [0.759, 6.321, 12.17], [7.877, 6.436, 6.792], [0.592, 8.653, 8.724], [3.299, 6.074, 12.752], [10.077, 9.801, 9.207], [9.041, 0.414, 9.659], [9.111, 9.998, 12.686], [6.256, 8.549, 12.826], [7.638, 0.006, 8.968], [7.773, 6.274, 11.714], [0.731, 9.673, 15.428], [3.407, 5.007, 6.66], [8.854, 4.558, 8.587], [9.416, 0.459, 13.847], [5.357, 8.448, 6.097], [10.048, 3.001, 12.447], [4.016, 9.436, 6.439], [3.503, 2.44, 17.249], [8.147, 7.855, 5.948], [7.968, 3.675, 6.328], [6.979, 1.038, 6.621], [7.304, 10.127, 7.442], [2.062, 5.274, 12.225], [5.359, 5.738, 10.049], [8.913, 0.37, 11.254], [4.506, 4.257, 7.575], [0.11, 7.644, 7.56], [5.345, 5.358, 8.489], [5.296, 8.832, 14.026], [3.329, 9.028, 7.887], [9.567, 7.525, 5.18], [6.842, 2.643, 6.956], [7.953, 3.274, 10.831], [1.183, 1.717, 14.078], [3.027, 9.064, 11.589], [1.505, 0.56, 15.242], [4.824, 4.376, 10.772], [10.069, 3.649, 15.039], [8.354, 5.059, 12.587], [0.016, 7.537, 11.439], [7.664, 9.333, 12.891], [1.674, 4.138, 13.338], [10.4, 3.596, 24.84], [3.388, 9.247, 19.657], [10.484, 0.013, 21.148], [10.398, 10.287, 23.314], [5.149, 9.168, 23.027], [4.944, 7.99, 19.196], [5.144, 6.672, 20.781], [5.148, 6.446, 22.828], [5.149, 3.917, 23.018], [6.896, 3.597, 24.837], [3.433, 0.008, 21.191], [8.648, 9.172, 23.021], [5.192, 1.364, 20.643], [6.898, 5.035, 23.308], [10.401, 6.403, 24.779], [10.396, 1.153, 24.791], [7.109, 2.463, 20.66], [1.647, 9.167, 23.022], [8.307, 0.25, 18.908], [10.445, 5.89, 21.071], [1.648, 7.694, 24.411], [7.209, 3.418, 17.615], [5.339, 3.371, 16.924], [8.649, 3.922, 23.025], [8.375, 5.365, 19.152], [2.168, 0.456, 18.856], [5.19, 5.411, 19.063], [6.999, 9.163, 19.322], [5.156, 1.196, 22.83], [8.648, 6.449, 22.825], [3.395, 8.843, 24.842], [6.857, 10.479, 21.158], [6.806, 5.276, 21.218], [3.455, 5.227, 21.193], [6.918, 4.073, 19.491], [1.648, 2.448, 24.416], [8.569, 6.609, 20.648], [5.148, 7.696, 24.414], [5.797, 2.243, 15.49], [2.192, 5.538, 19.01], [10.4, 5.033, 23.308], [3.399, 6.4, 24.783], [1.653, 6.444, 22.825], [10.397, 8.844, 24.838], [3.398, 10.281, 23.313], [5.235, 6.973, 17.39], [6.898, 6.403, 24.782], [6.899, 8.845, 24.84], [8.649, 1.201, 22.83], [1.427, 1.497, 20.727], [1.65, 3.915, 23.021], [1.63, 8.264, 19.426], [3.4, 3.594, 24.838], [3.399, 5.033, 23.308], [8.648, 7.699, 24.41], [5.15, 2.449, 24.412], [3.401, 1.152, 24.783], [8.714, 1.134, 20.681], [1.644, 1.194, 22.833], [5.11, 2.918, 19.165], [3.447, 7.803, 21.133], [6.899, 10.287, 23.315], [3.376, 4.015, 19.568], [10.202, 2.464, 20.562], [3.299, 2.494, 20.908], [8.649, 2.449, 24.417], [5.152, 5.242, 16.309], [8.818, 8.165, 19.462], [6.903, 1.154, 24.79], [5.129, 0.024, 19.132], [1.122, 1.41, 16.668], [1.777, 6.634, 20.603], [5.34, 4.606, 13.663], [10.361, 8.93, 12.315], [8.968, 7.18, 11.133], [10.43, 9.373, 17.887], [5.992, 1.327, 11.51], [1.669, 2.876, 18.941], [2.716, 8.087, 14.274], [6.81, 7.793, 20.872], [8.366, 1.88, 15.625], [1.661, 0.693, 11.671], [3.829, 8.019, 16.697], [6.702, 6.99, 12.695], [6.729, 8.337, 17.428], [10.432, 4.684, 17.566], [5.131, 10.319, 16.123]]}, "structure_after_r2SCAN": {"cell_angstrom": [10.5, 10.5, 30.0], "elements": "O O O O O O Si Si O Si Si O Si Si O O O Si O O O O O Si O Si O O O O O O Si O O Si Si Si O Si O O O O Si O O O Si O O Si Si Si O Si O O O Si O Si O O O Si O O O Si O O O Hf O Hf O O Hf O O O O O Hf Hf O O O O O O Hf O Hf O O O O Hf O O O O O O Hf Hf Hf Hf O O Hf O O O Hf Hf O O O Hf O O O Hf Hf Hf O Hf O O O Hf Hf O O Hf O O O O O Hf Rb O O Ba Ba O Ba O Ba Ba O O O Rb Ba", "tags": "010010110101110000001111100001100101110110010101000011100010001111111111211221122212122212112112111122211112121122222122212122222121121112112111111111111111111", "positions_angstrom": [[6.141, 8.973, 7.454], [2.325, 4.499, 10.845], [9.391, 1.949, 9.214], [10.166, 5.298, 6.408], [0.868, 7.762, 10.03], [6.963, 2.756, 8.566], [8.361, 3.209, 9.317], [0.471, 3.467, 14.098], [1.742, 6.793, 5.636], [4.289, 8.659, 10.675], [8.683, 5.002, 7.014], [2.821, 0.162, 14.922], [8.472, 3.442, 12.483], [2.704, 1.87, 18.292], [5.403, 3.307, 6.608], [3.148, 7.397, 7.813], [1.824, 9.548, 8.137], [3.17, 6.574, 6.408], [3.683, 3.306, 8.586], [4.172, 9.455, 9.203], [5.754, 9.148, 11.329], [7.437, 2.515, 13.238], [6.911, 5.924, 10.47], [3.518, 3.515, 10.267], [4.508, 7.066, 10.336], [0.199, 6.823, 6.158], [8.494, 9.266, 6.73], [4.538, 7.1, 5.68], [6.724, 8.22, 5.159], [3.544, 2.091, 10.976], [1.002, 6.437, 12.251], [7.877, 6.436, 6.792], [0.592, 8.653, 8.724], [3.533, 6.008, 12.867], [10.077, 9.801, 9.207], [9.054, 0.418, 9.64], [9.186, 10.039, 12.612], [6.333, 8.693, 12.826], [7.638, 0.006, 8.968], [7.783, 6.268, 11.78], [0.388, 10.18, 16.012], [3.407, 5.007, 6.66], [8.854, 4.558, 8.587], [9.843, 0.52, 13.607], [5.357, 8.448, 6.097], [10.05, 3.16, 12.719], [4.016, 9.436, 6.439], [4.16, 1.816, 17.669], [8.147, 7.855, 5.948], [7.968, 3.675, 6.328], [6.979, 1.038, 6.621], [7.304, 10.127, 7.442], [2.237, 5.31, 12.314], [5.369, 5.736, 10.065], [8.839, 0.369, 11.212], [4.506, 4.257, 7.575], [0.11, 7.644, 7.56], [5.345, 5.358, 8.489], [5.313, 9.021, 13.969], [3.329, 9.028, 7.887], [9.567, 7.525, 5.18], [6.842, 2.643, 6.956], [8.061, 3.307, 10.874], [1.14, 2.052, 14.614], [3.122, 9.08, 11.654], [1.506, 0.789, 15.655], [4.881, 4.334, 10.753], [10.059, 4.028, 15.245], [8.164, 5.027, 12.728], [0.108, 7.489, 11.436], [7.716, 9.524, 13.027], [1.744, 4.237, 13.449], [10.613, 4.033, 25.441], [3.54, 9.544, 20.346], [10.692, 0.45, 21.781], [10.611, 10.723, 23.916], [5.362, 9.605, 23.629], [4.539, 7.969, 19.539], [5.276, 7.03, 21.354], [5.361, 6.883, 23.43], [5.362, 4.353, 23.62], [7.109, 4.034, 25.439], [3.624, 0.479, 21.8], [8.861, 9.608, 23.623], [5.44, 1.654, 21.257], [7.111, 5.472, 23.91], [10.614, 6.839, 25.381], [10.609, 1.59, 25.393], [7.337, 2.868, 21.289], [1.86, 9.603, 23.624], [8.591, 0.64, 19.523], [10.608, 6.247, 21.7], [1.86, 8.131, 25.013], [7.554, 3.495, 18.313], [5.766, 3.229, 17.54], [8.862, 4.358, 23.627], [8.575, 5.702, 19.724], [2.36, 0.752, 19.489], [5.409, 5.643, 19.737], [7.292, 9.586, 19.854], [5.369, 1.632, 23.432], [8.861, 6.886, 23.427], [3.608, 9.279, 25.443], [7.138, 10.899, 21.754], [7.023, 5.689, 21.805], [3.646, 5.654, 21.792], [7.117, 4.414, 20.057], [1.861, 2.884, 25.018], [8.736, 6.954, 21.228], [5.361, 8.132, 25.016], [6.311, 2.183, 16.025], [2.267, 5.811, 19.678], [10.613, 5.47, 23.91], [3.612, 6.837, 25.385], [1.866, 6.88, 23.427], [10.61, 9.281, 25.44], [3.611, 10.718, 23.915], [5.375, 7.093, 17.919], [7.11, 6.84, 25.384], [7.112, 9.282, 25.442], [8.862, 1.638, 23.432], [1.736, 1.844, 21.316], [1.863, 4.351, 23.623], [1.767, 8.614, 20.12], [3.612, 4.031, 25.44], [3.612, 5.469, 23.91], [8.86, 8.136, 25.012], [5.363, 2.886, 25.014], [3.614, 1.589, 25.384], [8.99, 1.586, 21.266], [1.857, 1.631, 23.435], [5.296, 3.1, 19.703], [3.668, 8.244, 21.851], [7.112, 10.724, 23.917], [3.64, 4.425, 20.139], [10.564, 2.806, 20.856], [3.447, 2.968, 21.494], [8.862, 2.885, 25.018], [5.386, 5.127, 17.097], [9.048, 8.52, 20.074], [7.116, 1.591, 25.392], [5.367, 0.143, 19.879], [1.63, 1.622, 17.108], [1.945, 6.973, 21.241], [5.575, 4.734, 14.239], [10.342, 8.896, 12.229], [9.11, 6.942, 11.175], [10.661, 9.778, 18.572], [6.01, 1.4, 11.398], [2.361, 3.233, 19.058], [2.881, 8.024, 14.363], [6.87, 8.195, 21.256], [8.757, 1.784, 15.632], [1.808, 0.736, 12.326], [4.23, 7.861, 16.63], [6.84, 7.151, 12.748], [6.755, 8.599, 18.105], [10.547, 4.601, 18.177], [5.18, 10.329, 16.235]]}, "run_times": ["melt and quench of 2 cells with the learned potential PET-MAD, 64 runs (159 atoms): 1,761 to 6,635 s each on 4 vCPUs (AMD EPYC, Intel Xeon).", "r²SCAN relaxation, 123 runs (159 atoms): 126 to 4,817 s each on 16 vCPUs (AMD EPYC, Intel Xeon).", "HSE06 single point, 4 runs (159 atoms): 655 to 1,001 s each on 16 vCPUs (Intel Xeon)."]}